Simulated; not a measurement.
{"formula": "La5CuZn4", "space_group": "P4/mmm", "property": "optical response and colour of a metal", "method": {"name": "r²SCAN", "program": "dft", "known_error": "In our tests on 21 metals, its reflectance near 633 nm missed the measured one by 4 percentage points in the median, but by 19 to 28 in copper, TiN and AuAl₂, and in an earlier test by 38 in VN."}, "notes": ["The spectrum is that of independent particles, without local fields or spin–orbit coupling. The free electrons' damping isn't calculated, but taken as 0.1 eV. The transitions between bands are smeared by 0.1 eV, and their lifetimes, which would smooth peaks and dips, are left out.", "A reflectance is a flat surface's at normal incidence, and the colour is that of its mirror reflection in daylight. They and ε are means over polarisations. The film is free-standing and has that mean ε, and the sunlight is AM1.5G. The sphere is far smaller than the wavelength, and a value for a range is a mean over photon energy. The dip is the lowest clear local minimum from 390 to 750 nm, and its place is only rough.", "r²SCAN misplaces the f levels of La, so the transitions from or to them are unreliable.", "The lowest plasmon is taken as the first energy at which ε₁ rises through zero with an ε₂ under 2, or under 5 if that zero is sharp. The strongest peak of energy loss can lie far higher. Over 8 eV ε₁ often grazes zero, so the plasmon can be many eV wide, and another zero could have counted. Its energy hasn't been tested against measurement."], "values": {"unscreened_plasma_energy_of_free_electrons_eV": 4.23, "least_unscreened_plasma_energy_over_polarisations_eV": 3.76, "polarisation_of_plasmon_and_onset": "across c", "lowest_plasmon_eV": 11.71, "interband_onset_eV": null, "reflectance_percent": {"450 nm": 64, "550 nm": 61, "633 nm": 57, "650 nm": 57}, "permittivity_at_633_nm": {"ε1": -3.4, "ε2": 20}, "dip_in_reflectance": {"wavelength_nm": 650, "reflectance_percent": 57}, "interband_ε2": {"0.5 eV": 44, "0.75 eV": 29, "1 eV": 27, "1.25 eV": 29, "1.5 eV": 27, "2 eV": 20, "3 eV": 7.7, "5 eV": 6.8}, "plasmonic_quality_−ε1/ε2_at_633_nm": 0.16, "colour_CIELAB": {"L*": 83, "a*": -3, "b*": -2, "C*": 4}, "sunlight_absorbed_by_an_opaque_piece_percent": 38, "daylight_through_a_10_nm_film_percent": 22, "width_of_hyperbolic_range_eV": 0.0, "absorption_of_a_small_sphere_in_water_um2_per_um3": {"400 to 700 nm": 21, "700 to 1350 nm": 5.4}, "mean_interband_ε2_from_800_to_2500_nm": 30}, "structure": {"cell": {"a": 3.74, "c": 18.585}, "sites": [["La", "1a", 0, 0, 0], ["La", "2g", 0, 0, 0.202], ["La", "2g", 0, 0, 0.4042], ["Cu", "1d", 0.5, 0.5, 0.5], ["Zn", "2h", 0.5, 0.5, 0.1009], ["Zn", "2h", 0.5, 0.5, 0.3022]], "relaxed_in": "r²SCAN", "starting_structure": "a calculated one from the Alexandria database"}, "ground_state": {"method": "r²SCAN", "program": "dft", "energy_above_hull_meV_per_atom": 11, "magnetic_order": "none"}, "notes_on_the_results": {"notes": ["The free electrons' plasma energy is 4.23 eV (4.4 across c and 3.8 along c). The plasmon is given for light polarised across c, where the crystal conducts best. With the transitions between bands, the lowest plasmon lies at 11.71 eV, where that polarisation's ε₁ rises through zero and ε₂, with the free electrons' part, is 0.31.", "For light polarised across c, the ε₂ of the transitions between bands is already over 1 at 0.3 eV, the lowest energy that is looked at, so no onset is given. A clear window, in which it stays under 1 just above the plasmon, is looked for only where the plasmon lies under 5 eV.", "The absorption of a small sphere of it in water has no strong, clear peak between 0.5 and 5 eV, but rises to 71 μm² per μm³ by 5 eV. The sphere's plasmon needs ε₁ near −3.5 and a small ε₂."]}, "run_times": {"this_property": ["r²SCAN single point with independent-particle optics (10 atoms, 256 k-points, 128-point k-mesh for the optics, 196 bands, k·p interpolation between the k-points): 2.6 min on 4 vCPUs (AMD EPYC)."]}}